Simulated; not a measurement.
{"subject": "Diffusion of one Rh adatom on bare GaN(10-10)", "series": ["Adatoms on bare GaN(10-10), in which the adatom changes", "Rh adatoms on bare faces of compounds and semiconductors, in which the substrate changes"], "substrate": "The cell has Ga₄₈N₄₈ and one adatom, in 10.85 × 10.35 Å at 118°, and is 24.6 Å high. The slab was cut from the bulk crystal, with 4 bilayers and a bare, relaxed back. The lowest 2 are held. Its lattice constants are r²SCAN+rVV10's. The clean slab was relaxed in each semilocal method, also from one random shake, which found nothing lower by over 0.02 eV.", "method": {"r²SCAN+rVV10": "Plane-wave PAW in the DFT code, with a cutoff of 510 eV (the middle of a smooth one), 2 × 2 k-points centred on Γ, Gaussian smearing of 0.01 eV extrapolated to zero, and a dipole correction. Spin is collinear, with a free moment. Each site and saddle is converged to 0.03 eV/Å on DFT's own forces, and each saddle's DFT curvature along its path is negative or nearly zero, unless a doubt says otherwise. Forces had an SCF tolerance of 1e-6 eV an atom, which is looser than the default. Each energy had the default, and the program's search for lower electronic states.", "rev-vdW-DF2": "Converged in the same way in the same cell, with a cutoff of 510 eV. Its points began at r²SCAN+rVV10's, and it had no search of its own for other sites or paths.", "PBEsol": "Converged in the same way in the same cell, with a cutoff of 510 eV. r²SCAN+rVV10's points didn't give its barriers, so it had a search of its own, from those paths.", "HSE06+D3(BJ)": "Single points on r²SCAN+rVV10's structures, at 510 eV, with the search for lower electronic states. D3 has its published weights, under which its coefficients can jump along a path, so the barriers are HSE06's without it. Only each route's highest saddle was repeated.", "search": "The learned potential PET-MAD-S v1.6.0 and then PET-OMat-S v1.0.0, corrected to this case's 65 r²SCAN+rVV10 points, proposed the structures. From 18 unlike places it found 4 sites and traced 10 paths between sites. Exchange with the surface's atoms isn't covered. Every energy here is DFT's, but which sites a saddle joins, and the stability of each point in other directions, rest on that corrected potential. Routes that stop at a minimum beneath the surface weren't sought.", "left_out": "The energies have no zero-point or thermal part, and no spin–orbit coupling. The cell is neutral, and the surface has no defects but those named."}, "known_errors": ["Against 87 measured barriers on flat faces, mostly of metals, r²SCAN+rVV10's median error is 26% (0.08 eV), more often too high than too low, which misses our mark of 20%. Between cases that share an adatom or a substrate and differ by over 0.1 eV, it has the right order in 169 of 186 pairs, with a mean error of 47% of the mean difference. The measurements have errors too, and those of different laboratories sometimes differ severalfold. Only 9 of them aren't on metals (Ge(001), Si(001), TiO2(110), graphene), and there the median error is 31% (0.09 eV), or 26% in PBEsol.", "Against 26 measured adsorption energies of metal atoms, nearly all on metals, r²SCAN+rVV10's median error is 26% (0.53 eV; always guessing the measured median gives 15%), and it binds too strongly in 21. That misses our mark of 10%.", "A harder search from other starts, begun on another potential, was made for 19 random cases of this sort (4 slower ones, on the less symmetric faces above all, had not ended, and may do worse). It changed 1 of 18 barriers by over 0.03 eV (+0.12 eV), and 3 more had a value in only one of the searches. Rearranged structures are only met by chance, and it met one over 0.1 eV below the usual search's lowest in 4 of those cases. In one its lowest site was 0.1 eV (3%) lower.", "Thicker or wider slabs of this sort weren't tried with an adatom."], "meanings": "An adsorption energy is from the clean slab and the free atom, and is negative where the atom binds. A barrier for hopping is the highest saddle on the lowest route that was found from the adatom's lowest site to a copy of it, less that site's energy. A structure counts as rearranged, and not as a site, if an atom of the slab has left its place, or if the adatom lies over 2 Å below where it would touch the slab from above (by covalent radii).", "doubts": ["Some of these results are doubtful; see the notes after them."], "energies_eV": {"barrier for hopping, in the easiest direction": {"r²SCAN+rVV10": 0.175, "rev-vdW-DF2": 0.246, "PBEsol": 0.37, "HSE06": 0.017}, "barrier for hopping, in any other direction": {"r²SCAN+rVV10": 0.977, "rev-vdW-DF2": 1.129, "PBEsol": 1.172, "HSE06": 0.954}, "adsorption energy": {"r²SCAN+rVV10": -3.145, "rev-vdW-DF2": -3.424, "PBEsol": -3.759, "HSE06+D3(BJ)": -2.839}}, "agreement_between_methods": ["The barrier for hopping spans 0.353 eV among these 4 methods, or 175% of their mean size.", "The adsorption energy spans 0.920 eV among these 4 methods, or 28% of their mean size.", "They agree on the sign of each energy that more than one of them gives."], "rates_per_second": {"about": "At 25, 100, 250 and 400 °C, for crossing one copy of that saddle from the site that its barrier counts from, by transition-state theory with no tunnelling or recrossing. Every method takes r²SCAN+rVV10's prefactors, which treat the adatom alone, on a held slab, as a quantum harmonic oscillator. The prefactors haven't been checked against measurements, and an error of 0.1 eV in a barrier changes a rate 49-fold at 25 °C and 5.6-fold at 400 °C.", "hopping, in the easiest direction": {"prefactor": "1.8e12, 1.8e12, 1.8e12, 1.8e12 (from vibrations of 2.3, 3.1 and 5.0 THz at the site, and 3.1 and 6.4 THz across the saddle)", "note": "The barrier is under 3 kT from 25 °C in HSE06. The motion is then no longer by separate hops, and the rate is only a scale.", "r²SCAN+rVV10": "1.9e9, 7.7e9, 3.7e10, 8.7e10", "rev-vdW-DF2": "1.2e8, 8.4e8, 7.6e9, 2.6e10", "PBEsol": "9.8e5, 1.8e7, 4.9e8, 3.0e9", "HSE06": "9.1e11, 1.0e12, 1.2e12, 1.3e12", "fastest_over_slowest": "9.3e5, 5.9e4, 2.5e3, 4.4e2"}, "hopping, in any other direction": {"prefactor": "2.3e12, 2.3e12, 2.3e12, 2.3e12 (from vibrations of 2.3, 3.1 and 5.0 THz at the site, and 3.5 and 4.5 THz across the saddle)", "r²SCAN+rVV10": "7.1e-5, 1.5e-1, 8.9e2, 1.1e5", "rev-vdW-DF2": "1.9e-7, 1.3e-3, 3.1e1, 8.1e3", "PBEsol": "3.6e-8, 3.4e-4, 1.2e1, 3.9e3", "HSE06": "1.7e-4, 3.0e-1, 1.5e3, 1.7e5", "fastest_over_slowest": "4.8e3, 8.8e2, 1.3e2, 43"}}, "routes_in_r²SCAN+rVV10": {"barrier for hopping, in the easiest direction": "The route runs along [1-210]. On the corrected potential the route has 3 moves, of 1.4, 0.5 and 1.4 Å, and advances by (2.8, 1.5) Å.", "barrier for hopping, in any other direction": "The route runs across [1-210]. On the corrected potential the route has 2 moves, of 2.8 and 2.4 Å, and advances by (2.5, -4.6) Å."}, "sites_and_saddles_in_r²SCAN+rVV10": {"lowest site": {"nearest_neighbours_A": "2 N at 2.23, 2 Ga at 2.53, 1 Ga at 2.75", "height_over_the_clean_slab's_outermost_atom_A": 1.49, "most_displaced_atom_of_the_slab": "Ga, by 0.21 Å", "adatom's_Bader_charge_e": 0.1, "adatom's_Hirshfeld_moment_muB": 1.02, "cell's_moment_muB": 1.0, "highest_filled_and_lowest_empty_level_at_the_sampled_k_points_from_the_vacuum_eV": {"r²SCAN+rVV10": [-4.86, -3.8], "HSE06+D3(BJ)": [-5.25, -3.34]}, "atoms_around_the_adatom_A": "Rh 0.00 0.00 0.00; N -1.61 -0.20 -1.52; N 1.05 1.25 -1.52; Ga -0.70 -1.85 -1.58; Ga 1.94 -0.42 -1.58; Ga -0.59 1.10 -2.45; N 0.99 -1.81 -2.49; N -1.51 2.80 -2.41; Ga -3.35 -0.46 -2.25; Ga 2.22 2.57 -2.25"}, "saddle of the hop in the easiest direction": {"energy_over_the_lowest_site_eV": 0.175, "nearest_neighbours_A": "1 N at 2.02, 1 Ga at 2.38", "height_over_the_clean_slab's_outermost_atom_A": 1.79, "most_displaced_atom_of_the_slab": "Ga, by 0.28 Å", "adatom's_Bader_charge_e": 0.09, "adatom's_Hirshfeld_moment_muB": 0.99, "cell's_moment_muB": 1.0, "highest_filled_and_lowest_empty_level_at_the_sampled_k_points_from_the_vacuum_eV": {"r²SCAN+rVV10": [-4.53, -3.56], "HSE06+D3(BJ)": [-5.17, -3.03]}, "adatom's_rough_share_of_the_motion_along_the_path": 0.94, "atoms_around_the_adatom_A": "Rh 0.00 0.00 0.00; N 0.23 0.68 -1.89; Ga 1.16 -1.03 -1.80; Ga -1.47 0.46 -2.67; N -2.50 -0.83 -1.77; Ga -1.64 -2.41 -2.03; Ga 1.38 1.99 -2.61; N 0.12 -2.39 -2.72; N 2.89 -0.87 -2.66; N 3.05 2.19 -1.78"}, "saddle of the hop in another direction": {"energy_over_the_lowest_site_eV": 0.977, "nearest_neighbours_A": "1 Ga at 2.37, 1 Ga at 2.39", "height_over_the_clean_slab's_outermost_atom_A": 1.55, "most_displaced_atom_of_the_slab": "Ga, by 0.13 Å", "adatom's_Bader_charge_e": 0.09, "adatom's_Hirshfeld_moment_muB": 1.07, "cell's_moment_muB": 1.0, "highest_filled_and_lowest_empty_level_at_the_sampled_k_points_from_the_vacuum_eV": {"r²SCAN+rVV10": [-4.74, -3.82], "HSE06+D3(BJ)": [-5.32, -3.36]}, "adatom's_rough_share_of_the_motion_along_the_path": 0.88, "atoms_around_the_adatom_A": "Rh 0.00 0.00 0.00; Ga -1.35 -0.93 -1.72; Ga 1.55 0.67 -1.70; N 0.47 -0.79 -2.43; N -2.14 0.74 -1.56; N 0.61 2.26 -1.57; Ga -1.06 2.04 -2.39; Ga 1.40 -2.49 -2.34; N 0.30 -3.80 -1.55; N -2.35 -2.34 -2.45; N 3.09 -2.29 -1.54; N 3.29 0.73 -2.44"}, "other site 1": {"energy_over_the_lowest_site_eV": 0.049, "nearest_neighbours_A": "1 N at 2.03, 1 Ga at 2.47", "height_over_the_clean_slab's_outermost_atom_A": 1.63, "most_displaced_atom_of_the_slab": "Ga, by 0.37 Å", "adatom's_Bader_charge_e": 0.11, "adatom's_Hirshfeld_moment_muB": 1.0, "cell's_moment_muB": 1.0, "highest_filled_and_lowest_empty_level_at_the_sampled_k_points_from_the_vacuum_eV": {"r²SCAN+rVV10": [-5.0, -3.8]}, "atoms_around_the_adatom_A": "Rh 0.00 0.00 0.00; N 0.58 -1.08 -1.62; Ga -0.93 1.69 -1.55; Ga 1.73 0.24 -2.49; Ga -1.15 -1.33 -2.49; N 0.79 1.91 -2.55; N -2.03 0.37 -2.55; Ga 1.47 -2.71 -1.83; N 3.39 0.38 -1.61; N -2.18 -2.64 -1.61; N -1.82 3.34 -1.61"}, "other site 2": {"energy_over_the_lowest_site_eV": 0.171, "nearest_neighbours_A": "1 N at 2.01, 1 Ga at 2.38", "height_over_the_clean_slab's_outermost_atom_A": 1.84, "most_displaced_atom_of_the_slab": "Ga, by 0.29 Å", "adatom's_Bader_charge_e": 0.09, "adatom's_Hirshfeld_moment_muB": 1.0, "cell's_moment_muB": 1.0, "highest_filled_and_lowest_empty_level_at_the_sampled_k_points_from_the_vacuum_eV": {"r²SCAN+rVV10": [-4.52, -3.58]}, "atoms_around_the_adatom_A": "Rh 0.00 0.00 0.00; N -0.50 0.27 -1.93; Ga 0.43 -1.45 -1.84; Ga 0.62 1.58 -2.70; N 2.28 1.75 -1.82; Ga -2.22 0.03 -2.67; N 2.14 -1.30 -2.75; Ga 3.13 0.16 -2.08; N -0.64 -2.80 -2.72; N -3.29 -1.27 -1.83"}}, "in_the_other_searches": {"PBEsol": {"lowest site": {"nearest_neighbours_A": "2 N at 2.17, 2 Ga at 2.52, 1 Ga at 2.70", "size_of_the_adatom's_moment_muB": 0.84}, "saddle of the easiest hop": {"nearest_neighbours_A": "1 N at 1.98, 1 Ga at 2.37", "size_of_the_adatom's_moment_muB": 0.91}}}, "clean_surface": {"band_edges_on_a_Γ_centred_2x2_mesh_from_the_vacuum_eV": {"r²SCAN+rVV10": [-5.87, -3.9], "HSE06+D3(BJ)": [-6.27, -3.46]}, "the_same_at_the_k_points_of_the_adatom's_runs,_which_can_miss_the_edges": {"r²SCAN+rVV10": [-5.87, -3.91], "HSE06+D3(BJ)": [-6.27, -3.46]}}, "free_atom": {"moment_muB": {"r²SCAN+rVV10": 3.0, "rev-vdW-DF2": 3.0, "PBEsol": 3.0, "HSE06+D3(BJ)": 3.0}}, "notes_on_the_results": {"doubts": ["The search in r²SCAN+rVV10 ended with a site or path that DFT hadn't converged and that might change a barrier."]}, "run_times": ["r²SCAN+rVV10 relaxation of a clean slab (96 atoms): 100 s on 16 vCPUs (AMD EPYC).", "search for sites and paths on the learned potential PET-MAD-S v1.6.0 (97 atoms): 400 s on 8 vCPUs (Intel Xeon).", "r²SCAN+rVV10 single points that steer the search in the DFT code, 9 runs (97 atoms): 84 to 516 s each on 16 vCPUs (AMD EPYC, AMD EPYC 9R45, Intel Xeon).", "search for sites and paths on the learned potential PET-OMat-S v1.0.0, corrected to the DFT points so far, 8 runs (97 atoms): 166 to 845 s each on 8 vCPUs (AMD EPYC, Intel Xeon).", "r²SCAN+rVV10 points that settle a minimum, and its search for lower states, in the DFT code, 3 runs (97 atoms): 294 to 1,346 s each on 16 vCPUs (AMD EPYC, Intel Xeon).", "r²SCAN+rVV10 points that settle a saddle, and its search for lower states, in the DFT code, 6 runs (97 atoms): 271 to 2,687 s each on 16 vCPUs (AMD EPYC, AMD EPYC 9755, AMD EPYC 9R45, Intel Xeon).", "r²SCAN+rVV10 single point of a clean slab, with the search for lower states, in the DFT code (96 atoms): 75 s on 16 vCPUs (AMD EPYC).", "r²SCAN+rVV10 states of a free atom in the DFT code (1 atoms): 51 s on 8 vCPUs (AMD EPYC).", "r²SCAN+rVV10 single point of a clean slab, for its band edges, in the DFT code (96 atoms): 11 s on one H200.", "r²SCAN+rVV10 single points for the adatom's vibrations in the DFT code, 3 runs (97 atoms): 252 to 595 s each on 16 vCPUs (AMD EPYC, AMD EPYC 9755).", "rev-vdW-DF2 relaxation of a clean slab, 2 runs (96 atoms): 28 to 140 s each on 16 vCPUs (AMD EPYC).", "rev-vdW-DF2 single point of a clean slab, with the search for lower states, in the DFT code (96 atoms): 91 s on 16 vCPUs (AMD EPYC).", "rev-vdW-DF2 states of a free atom in the DFT code (1 atoms): 38 s on 8 vCPUs (AMD EPYC).", "rev-vdW-DF2 points that settle a minimum, and its search for lower states, in the DFT code, 3 runs (97 atoms): 258 to 466 s each on 16 vCPUs (AMD EPYC 9755, Intel Xeon).", "rev-vdW-DF2 points that settle a saddle, and its search for lower states, in the DFT code, 2 runs (97 atoms): 302 to 1,023 s each on 16 vCPUs (AMD EPYC).", "PBEsol relaxation of a clean slab, 2 runs (96 atoms): 22 to 100 s each on 16 vCPUs (AMD EPYC).", "PBEsol single point of a clean slab, with the search for lower states, in the DFT code (96 atoms): 62 s on 16 vCPUs (AMD EPYC).", "PBEsol states of a free atom in the DFT code (1 atoms): 18 s on 8 vCPUs (AMD EPYC).", "PBEsol points that settle a minimum, and its search for lower states, in the DFT code, 3 runs (97 atoms): 412 to 594 s each on 16 vCPUs (AMD EPYC 9755, Intel Xeon 6975P-C).", "PBEsol points that settle a saddle, and its search for lower states, in the DFT code, 2 runs (97 atoms): 579 to 698 s each on 16 vCPUs (Intel Xeon).", "PBEsol single points that steer the search in the DFT code, 4 runs (97 atoms): 91 to 158 s each on 16 vCPUs (AMD EPYC, AMD EPYC 9755, Intel Xeon).", "HSE06+D3(BJ) single point of a clean slab, with the search for lower states, in the DFT code (96 atoms): 38 s on one H200.", "HSE06+D3(BJ) states of a free atom in the DFT code (1 atoms): 57 s on 8 vCPUs (AMD EPYC).", "HSE06+D3(BJ) single point of a clean slab, for its band edges, in the DFT code (96 atoms): 11 s on one H200.", "HSE06+D3(BJ) single points, with the search for lower states, in the DFT code (97 atoms): 6,468 s on 32 vCPUs (AMD EPYC 9755)."]}